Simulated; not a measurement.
{"formula": "Rb4TlZn3F12", "space_group": "Im-3m", "property": "effective masses", "method": {"name": "r²SCAN without spin–orbit coupling or phonons, as the bare bands' conductivity masses, averaged over each edge's carriers at 300 K", "program": "The DFT code and BoltzTraP2 26.3.1"}, "notes": ["The distance to the next band is the least at one k-point, among the states within 0.1 eV of the edge.", "The moments are held in their order, which a real crystal may have lost at 300 K. Another order, even of nearly the same energy, can halve or double a heavy mass.", "The calculated cell is nearly 8 copies of a smaller one. That folds the bands, so the next band can be the same one, brought from another wavevector.", "The remaining notes are on the crystal's structure and ground state.", "r²SCAN can choose the wrong magnetic order, or give one to a crystal that really has none."], "caution": "Some of these results are doubtful; see the notes after them.", "structure": {"cell": {"a": 8.507}, "sites": [["Rb", "8c", 0.25, 0.25, 0.25], ["Tl", "2a", 0, 0, 0], ["Zn", "6b", 0, 0.5, 0.5], ["F", "12d", 0.25, 0, 0.5], ["F", "12e", 0.2726, 0, 0]], "relaxed_in": "r²SCAN", "starting_structure": "a calculated one from the Alexandria database"}, "values": {"electron_mass_mₑ": 7.7, "electron_density_of_states_mass_mₑ": 6.2, "effective_density_of_conduction_states_at_300_K_per_cm3": 3.9e+20, "distance_to_the_next_conduction_band_of_its_spin_eV": 4.01, "hole_mass_mₑ": 3.2, "hole_density_of_states_mass_mₑ": 6.9, "effective_density_of_valence_states_at_300_K_per_cm3": 4.5e+20, "distance_to_the_next_valence_band_of_its_spin_eV": 1.69}, "ground_state": {"method": "r²SCAN", "program": "dft", "energy_above_hull_meV_per_atom": 56, "magnetic_order": "antiferromagnetic"}, "notes_on_the_results": {"notes": ["The gap of these bands, 0.49 eV, is well under HSE06's, 1.41, so their edges may be other states than the real ones, or have other shapes.", "The remaining notes are on the crystal's structure and ground state.", "The ground state's band edges weren't searched for again with spin–orbit coupling, so its gap with that may be too wide.", "In r²SCAN, a gap as narrow as this crystal's is often half the real one, or less.", "By the formula's charges, its Tl has a partly filled s shell, so in the real crystal those ions may split into two valences, and have no moments. In our tests the lowest forms of BaBiO₃, SrBiO₃ and BiO₂ had two Bi sites and no moments."], "on_the_method": {"known_error": "We have no test on magnets or on bands as narrow as its electrons' and holes', whose masses depend strongly on the functional, and whose real carriers often hop as small polarons."}}, "run_times": {"this_property": ["r²SCAN single point with band energies, 5 runs (40 atoms, 54 k-points, spin-polarised): from 31 s (bands at 10 k-points) to 4.6 min (bands at 320 k-points) on 16 vCPUs, summing to 11 min.", "BoltzTraP2, band interpolation and Boltzmann transport (40 atoms, 4 bands, 104 irreducible k-points): 4 s on 4 vCPUs (Intel Xeon).", "Together these used 3.0 vCPU-hours."]}}